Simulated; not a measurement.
{"step": "RhH(PF3)4* → Rh(PF3)4* + H*", "face": "RhAl(110)", "about": "Part of a network of reactions for the thermal atomic layer deposition of RhAl on itself. The slab was cut from the crystal at rev-vdW-DF2's lattice (a = 2.990 Å), and is 6.4 Å thick, with its lowest 50% of atoms held and Al and Rh outermost. In rev-vdW-DF2 it had the lowest surface energy of 8 endings of 5 low-index faces that aren't polar, each in its smallest cell, at chemical potentials midway between those of the film's equilibria with its two neighbouring solids. In rev-vdW-DF2's tests of this slab with Cl, CO and an adatom, a finer k-mesh than the energies' moved an energy of adsorption by up to 0.04 eV (2.3%), a wider cell (where the site was the same) by 0.009 eV (0.5%), and more held layers by 0.06 eV (3.7%), where the percentages are of those energies' mean size.", "method": "Plane-wave PAW DFT in our DFT code. rev-vdW-DF2 made the structures and vibrations, from starts that learned potentials proposed, and r²SCAN+rVV10, optB88-vdW and RPBE are single points on those structures. optB88-vdW is close kin to rev-vdW-DF2, so their agreement shows little, and RPBE has no dispersion, so it binds large fragments too weakly. A star marks what is adsorbed. Each fragment is alone in its cell on a clean face, where a film that grows is crowded and rough. Energies are electronic, with no zero-point energy unless they say so. The slab is Al56Rh56, with its lowest 56 atoms held, in a cell of 1.77 nm² by 27.5 Å, with a dipole correction. Its k-mesh is 2×2 shifted for structures and 2×2 shifted for energies, which are extrapolated from a Gaussian smearing of 0.2 eV. Each energy had a search for lower electronic states. rev-vdW-DF2's also tested for a magnet, and the other methods have spin only where it found one. Wavenumbers are with the slab held still, so by the reduced mass the stretch of a bond to one of its atoms is too low, by up to about half where that atom is much the lighter. Reactants and products are each at their lowest found, and apart, from runs that aren't among those timed here. For a metal complex that any cycle doses, a whole silane, H2, O2, O3 and N2O, that is only among the forms in which it lands from the gas. Free molecules and solids were relaxed in rev-vdW-DF2 too, in cells and meshes of their own, and each method has one cutoff for them and the slab. Atoms count as bonded within 1.22 times the sum of their covalent radii plus 0.1 Å, and hollows of different stacking aren't told apart.", "search": "The learned potential PET-MAD began 18 scans and 40 guesses with the bonds half made, and refined the lowest, which it also tried at 24 other places. Another learned potential climbed from 32 copies of the lowest tops. DFT tried 2 of the lowest paths, and a lower one may exist. Moves between sites and conformers are taken to be faster than the step. One calculator jumped between all these structures, which is the likely cause of any warning on its trajectory's energy.", "known_errors": ["Against 15 barriers of small molecules on Ru, Rh, Ir and NiAl, derived from measurements (three are those of functionals that match molecular beams, one of them RPBE), the mean absolute error was 0.41 eV (46% of the mean size) in rev-vdW-DF2, 0.50 (55%) in r²SCAN+rVV10, 0.35 (39%) in optB88-vdW and 0.16 (18%) in RPBE. On average rev-vdW-DF2 put the 7 from the gas 0.56 eV (77%) too low, the 5 splittings on the surface 0.29 eV (31%) too low and the 3 recombinations 0.28 eV (22%) too high. In rev-vdW-DF2, 29 differences between them of over 0.2 eV (0.87 on average) were 58% off, and 86% had the right sign. So rev-vdW-DF2 missed our pass mark (0.2 eV and 25%, with differences under 50% off and 85% right in sign). RPBE met it. Trends between faces are barely tested. No measured case had a halogen, a precursor or a large ligand, or was on Mo or a silicide.", "In all 26 whole reactions that were checked against tabulated enthalpies (of metal halides, carbonyls and RuO₄), all four methods put the way from the gaseous precursor to the film too far uphill, by a mean 1.6 to 1.9 eV a molecule (47% to 57% of the mean size). Their spread doesn't show this error, and how it's shared among the steps is unknown.", "A random 162 steps were searched again on PET-MAD alone, about three times as hard and from another seed. In rev-vdW-DF2 its top was over 0.1 eV lower (about 14% of a typical barrier) in 24, and that much higher in 11. Only 10 of the lower ones were converged saddles that lead to the products, and those were at most 0.5 eV lower.", "As a test of the program alone, VASP made r²SCAN+rVV10 single points on the same structures for 1099 steps of smaller fragments without spin. Its barriers differed from our DFT code's by a mean 0.004 eV (0.6% of their mean size), and by at most 0.03."], "outcome": "The top is a saddle that was converged on DFT's forces, with a negative curvature along its mode. DFT relaxations from its two sides gave the structures before and after it. Those could stop at 0.05 eV/Å, so either may be a shelf and no true minimum.", "top_above_the_reactants_eV": {"rev-vdW-DF2": 0.23, "r²SCAN+rVV10": 0.07, "optB88-vdW": 0.27, "RPBE": 0.84, "range": "0.77 eV, 218% of their mean size (0.20 eV without RPBE)"}, "top_above_the_free_molecule_eV": {"rev-vdW-DF2": -0.34, "r²SCAN+rVV10": -0.65, "optB88-vdW": -0.51, "RPBE": 1.19, "range": "1.84 eV, 274% of their mean size (0.31 eV without RPBE)", "signs": "differ, but only by RPBE's"}, "reaction_energy_eV": {"rev-vdW-DF2": -1.43, "r²SCAN+rVV10": -1.75, "optB88-vdW": -1.25, "RPBE": -0.11, "range": "1.64 eV, 144% of their mean size (0.50 eV without RPBE)", "signs": "agree"}, "rates": {"about": "By transition-state theory, at kT/h over the highest in free energy of the top and the two sides, with no tunnelling, diffusion or count of equivalent paths. Where two fragments meet, a constant is per site, and is to be multiplied by both coverages. The adsorbate's atoms vibrate harmonically on a rigid slab, with imaginary modes and those under 50 cm⁻¹ raised to that, which understates the entropy of what is loosely bound.", "°C": [200, 300, 400], "forward": {"rev-vdW-DF2_zero_point_change_to_the_top_eV": -0.1, "rev-vdW-DF2_prefactor_over_the_top_at_300_°C_per_s": "2.0e+12", "log10_rate_constant_per_s": {"rev-vdW-DF2": [10.8, 11.1, 11.3], "r²SCAN+rVV10": [12.5, 12.5, 12.5], "optB88-vdW": [10.4, 10.8, 11.1], "RPBE": [4.3, 5.7, 6.8], "range": [8.2, 6.8, 5.7], "range_without_RPBE": [2.1, 1.7, 1.4]}}, "backward": {"rev-vdW-DF2_zero_point_change_to_the_top_eV": -0.01, "rev-vdW-DF2_prefactor_over_the_top_at_300_°C_per_s": "4.5e+13", "log10_rate_constant_per_s": {"rev-vdW-DF2": [-4.0, -0.8, 1.3], "r²SCAN+rVV10": [-5.6, -2.2, 0.2], "optB88-vdW": [-2.4, 0.4, 2.4], "RPBE": [3.6, 5.4, 6.7], "range": [9.2, 7.6, 6.5], "range_without_RPBE": [3.2, 2.6, 2.2]}}, "from_the_gas": {"about": "Of an ideal gas that is trapped at every collision, and then either leaves or takes this step, on 15 sites a nm².", "collisions_per_site_and_s_at_10_Pa": [3800.0, 3400.0, 3200.0], "log10_chance_per_collision": {"rev-vdW-DF2": [-1.4, -1.9, -2.3], "r²SCAN+rVV10": [0.0, -0.1, -0.3], "optB88-vdW": [-0.1, -0.6, -1.1], "RPBE": [-17.6, -15.4, -13.7], "range": [17.6, 15.3, 13.4], "range_without_RPBE": [1.4, 1.8, 2.0]}}}, "in_rev-vdW-DF2": {"apart": {"RhH(PF3)4*": "no bond to the slab", "Rh(PF3)4*": "Rh to 2 Al and 2 Rh; P to 1 Rh (×2); F to 1 Al (×2)", "H*": "H to 1 Al and 2 Rh"}, "along_the_path": {"before": {"eV_against_the_top_on_the_structures_mesh": -0.21, "parting_Rh1–H18_Å": 1.77, "bonded": "no bond to the slab"}, "top": {"eV_against_the_top_on_the_structures_mesh": 0.0, "parting_Rh1–H18_Å": 2.16, "bonded": "H to 1 Rh"}, "after": {"eV_against_the_top_on_the_structures_mesh": -2.4, "parting_Rh1–H18_Å": 3.81, "bonded": "Rh to 1 Al and 1 Rh; P to 1 Rh (×2); F to 1 Al (×2); H to 1 Al and 2 Rh"}}, "at_the_top": {"bonds_to_the_slab_Å": {"H18–Rh(s)": [1.72]}, "own_bonds_Å": {"Rh1–P3": 2.23, "F2–P3": 1.57, "P3–F4": 1.57, "P3–F5": 1.57, "Rh1–P7": 2.28, "F6–P7": 1.58, "P7–F8": 1.58, "P7–F9": 1.59, "Rh1–P11": 2.24, "F10–P11": 1.59, "P11–F12": 1.6, "P11–F13": 1.6, "Rh1–P15": 2.25, "F14–P15": 1.59, "P15–F16": 1.58, "P15–F17": 1.59}, "bader_charge_e": -0.44, "bader_charges_e": {"Rh1": -0.15, "F2": -0.78, "P3": 2.52, "F4": -0.78, "F5": -0.78, "F6": -0.81, "P7": 2.35, "F8": -0.81, "F9": -0.79, "F10": -0.82, "P11": 2.3, "F12": -0.83, "F13": -0.79, "F14": -0.79, "P15": 2.37, "F16": -0.81, "F17": -0.82}, "work_function_eV": {"clean": 5.02, "with_it": 4.9}, "d_band_centre_of_the_bonded_atoms_when_clean_eV": -1.62, "largest_move_of_a_slab_atom_Å": 0.26, "wavenumbers_cm-1": "502i 11 17 19 33 38 39 46 52 55 56 69 83 91 98 103 138 161 163 179 180 186 190 200 201 244 256 273 316 323 337 350 354 357 360 372 388 465 469 475 496 741 761 768 770 790 796 797 803 807 858 864 865 1288", "structure_Å": "Rh1 0.00 0.00 3.41; F2 0.61 -1.38 6.33; P3 -0.09 -0.16 5.63; F4 -1.49 -0.24 6.34; F5 0.55 1.00 6.48; F6 -0.57 3.34 2.99; P7 -1.16 1.96 3.48; F8 -2.64 2.13 2.94; F9 -1.48 2.42 4.97; F10 -2.54 -2.17 2.61; P11 -1.07 -1.95 3.20; F12 -0.41 -3.30 2.67; F13 -1.43 -2.56 4.63; F14 2.86 0.13 4.95; P15 2.25 0.14 3.49; F16 3.07 1.38 2.96; F17 3.18 -1.01 2.90; H18 0.50 0.37 1.34; Rh(s) -0.16 -0.61 0.08"}}, "notes": ["RhH(PF3)4* is taken as it lands from the gas, with no full bond from its Rh to the slab. A form with one may be much lower, and may be the one in which it lands on another face.", "Whatever has over nine atoms other than H is in a wider cell than the rest. Each energy is taken against its own cell's clean slab.", "Past the top further bonds part, to give Rh(PF2)2(PF3)2* + 2 F* + H*, so the path doesn't end at the equation's products, and any backward rate follows only from detailed balance.", "In RPBE the reactant lies above the free molecule at this structure, so that method's rates here mean little."], "run_times": ["a search for a fragment's poses with the learned potential PET-MAD (130 atoms): 928 s on 16 vCPUs (AMD EPYC).", "a search for a step's saddles with the learned potential PET-MAD (130 atoms): 1,356 s on 16 vCPUs (AMD EPYC).", "rev-vdW-DF2 search for a saddle and its ends in our DFT code, with the learned potential PET-MAD choosing the steps, 2 runs (130 atoms): 1,488 to 4,382 s each on 16 vCPUs (AMD EPYC, Intel Xeon).", "rev-vdW-DF2 relaxation of a slab in our DFT code (112 atoms): 67 s on 16 vCPUs (AMD EPYC).", "rev-vdW-DF2 single point on a slab in our DFT code, with a search for lower electronic states, 3 runs (112 to 130 atoms): 45 to 511 s each on 16 vCPUs (AMD EPYC, Intel Xeon).", "r²SCAN+rVV10 single point on a slab in our DFT code, with a search for lower electronic states, 2 runs (112 to 130 atoms): 139 to 585 s each on 16 vCPUs (AMD EPYC, Intel Xeon).", "optB88-vdW single point on a slab in our DFT code, with a search for lower electronic states, 2 runs (112 to 130 atoms): 38 to 248 s each on 16 vCPUs (AMD EPYC, Intel Xeon).", "RPBE single point on a slab in our DFT code, with a search for lower electronic states, 2 runs (112 to 130 atoms): 39 to 48 s each on 16 vCPUs (AMD EPYC).", "searches for saddles and their ends with a learned potential, and not DFT (130 atoms): 20 s on one shared H100.", "rev-vdW-DF2 force constants of an adsorbate by finite differences in our DFT code, 3 runs (130 atoms): 986 to 1,554 s each on 16 vCPUs (AMD EPYC, Intel Xeon)."]}